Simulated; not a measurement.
{"formula": "Y6Sb2PTe3", "space_group": "C2/m", "property": "Mössbauer parameters", "of": {"nucleus": "121Sb"}, "method": {"name": "r²SCAN+rVV10", "program": "dft", "known_error": "In our tests its isomer shifts missed 16 measured ones by 0.5 mm/s on average, and its quadrupole couplings missed 83 measured ones of various elements, three of them Sb's, by 10% in the median."}, "notes": ["The parameters are for atoms at rest. Velocities are for the γ ray of 37.13 keV. The coupling is eQVzz, for the ground level's tabulated quadrupole moment Q of −543 mb (Stone, IAEA, INDC(NDS)-0833, 2021).", "The isomer shift is against InSb, from the density at the nucleus by a straight line that is fitted to the measured shifts of 16 sites. In our tests that line put InSb itself at +0.47 mm/s, and not at zero. How well it ranks similar crystals hasn't been tested.", "Spin–orbit coupling is left out, which can move the gradients at and beside Sb and Te. In our tests it moved some heavy elements' by next to nothing, and Bi's in Bi₂Se₃ by over half.", "Where the asymmetry is near 1, the signs and Vzz's axis say little."], "structure": {"cell": {"a": 18.859, "b": 4.263, "c": 8.669, "beta": 103.81}, "sites": [["Y", "4i", 0.1501, 0, 0.0795], ["Y", "4i", 0.1668, 0, 0.5763], ["Y", "4i", 0.4995, 0, 0.784], ["Sb", "4i", 0.3335, 0, 0.6681], ["P", "2a", 0, 0, 0], ["Te", "2c", 0, 0, 0.5], ["Te", "4i", 0.3294, 0, 0.1641]], "relaxed_in": "r²SCAN+rVV10", "starting_structure": "a calculated one from the Alexandria database"}, "values": {"sites": {"Sb": {"isomer_shift_mm_per_s": 1.68, "quadrupole_coupling_mm_per_s": -0.81, "Vzz_1e21_V_per_m2": 1.85, "asymmetry": 0.92, "Vzz_axis": "at 76° to its shortest bond (to Y)"}}}, "ground_state": {"method": "r²SCAN+rVV10", "program": "dft", "energy_above_hull_meV_per_atom": 14, "magnetic_order": "none"}, "notes_on_the_results": {"notes": ["By Löwdin's projections, Sb's valence shell holds 1.50 s and 4.01 p electrons, of which the p orbital along the axis of Vzz holds 1.34 electrons, and the two across it 1.33 each on average. These counts move charge from anions to cations, so they compare only between sites with like neighbours, and to about 0.03 electron. In our tests an imbalance of under 0.2 electron followed the gradient poorly. In a few test crystals an s electron was worth about −19 mm/s of shift, and a p electron +1."]}, "run_times": {"this_property": ["r²SCAN+rVV10 single point with electric field gradients, 2 runs (12 atoms): 17 s (288 k-points) and 29 s (600 k-points) on 16 vCPUs (AMD EPYC).", "r²SCAN+rVV10 single point (12 atoms, 288 k-points): 26 s on 16 vCPUs (AMD EPYC).", "Together these used 19 vCPU-minutes."]}}